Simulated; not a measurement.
{"formula": "CaMgAuGa", "space_group": "Amm2", "property": "plasma frequency and Fermi velocity", "method": {"name": "r²SCAN", "program": "The DFT code and BoltzTraP2 26.3.1", "known_error": "In our tests on 28 metals, its plasma frequencies missed the measured ones by 13% in the median and were mostly too high, most of all in the magnets Fe and FeSn, at 1.7 and 2.6 times the measured."}, "notes": ["BoltzTraP2 interpolated the bands from 1400 irreducible k-points. The sums over the Fermi surface are at 300 K, without spin–orbit coupling. The plasma frequency is Drude's, unscreened. All electrons are taken to have one mean free path λ, which isn't calculated. Correlations that make electrons heavier are left out."], "structure": {"cell": {"a": 7.571, "b": 4.389, "c": 10.345}, "sites": [["Ca", "2a", 0, 0, 0], ["Ca", "2b", 0.5, 0, 0.1361], ["Mg", "4c", 0.1999, 0, 0.717], ["Au", "2a", 0, 0, 0.2887], ["Au", "2b", 0.5, 0, 0.8548], ["Ga", "4c", 0.309, 0, 0.4267]], "relaxed_in": "r²SCAN", "starting_structure": "a calculated one from the Open Quantum Materials Database"}, "values": {"plasma_frequency_eV": 4.25, "rms_fermi_velocity_1e5_m_per_s": 6.51, "resistivity_times_mean_free_path_1e-16_ohm_m2": 18.9, "lowest_plasma_frequency_eV": 3.74, "highest_plasma_frequency_eV": 4.51, "resistivity_times_mean_free_path_along_best_axis_1e-16_ohm_m2": 16.8, "resistivity_times_mean_free_path_along_worst_axis_1e-16_ohm_m2": 22.3}, "ground_state": {"method": "r²SCAN", "program": "dft", "energy_above_hull_meV_per_atom": 65, "magnetic_order": "none"}, "notes_on_the_results": {"notes": ["The plasma frequency is 4.51 eV along b, 4.44 along a and 3.74 along c, with a root mean square of 4.25. On their own k-mesh, these sums have 0.35 states per eV and atom at the Fermi level.", "The resistivity times λ is 16.8 × 10⁻¹⁶ Ω m² along b, 18.4 along a and 22.3 along c, with a harmonic mean of 18.9."]}, "run_times": {"this_property": ["r²SCAN single point with band energies (8 atoms, 300 k-points, bands at 90 k-points): 34 s on 4 vCPUs (Intel Xeon).", "r²SCAN single point with band energies, 6 runs (8 atoms, 300 k-points): from 13 s (bands at 320 k-points) to 30 s (bands at 1,400 k-points) on 16 vCPUs, summing to 2.2 min.", "BoltzTraP2, band interpolation and Boltzmann transport, 4 runs (8 atoms, 5 bands): from 5 s (90 irreducible k-points) to 11 s (1,400 irreducible k-points) on 4 vCPUs (AMD EPYC), summing to 27 s.", "Together these used 39 vCPU-minutes."]}}